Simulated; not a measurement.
{"compound": "Ga(PMe3)ClH2", "formula": "C3H11ClGaP", "g_per_mol": 183.3, "ligands_with_charges_guessed_from_their_bond_lengths": {"PMe3": "CP(C)C, bound by 1 P", "Cl": "[Cl-], bound by 1 Cl", "H": "[H-], bound by 1 H"}, "crystal": "The start is a measured structure (at 150 K, Christina Y. Tang et al., 2005, doi:10.1021/ic050986j; COD 4309708). As it's used here, it's in P2_1 and is made of molecules, with 2 C3H11ClGaP in a primitive cell.", "method": "Plane-wave PAW DFT in VASP 6.6.1, at 520 eV, without spin–orbit coupling. rev-vdW-DF2 relaxed the crystal, with its cell and in its starting symmetry unless a mode at Γ proved clearly unstable, and the free molecule. r²SCAN-D4, r²SCAN+rVV10 and, in all but the dearest crystals, PBE0-D4 are single points on those structures. The compound is taken to stay this crystal and to evaporate whole: melting, other crystal forms, the loss of a ligand and decomposition weren't calculated, so a value doesn't show that it can be sublimed. Each molecule is in a cube that keeps it over 9 Å from its images, with a dipole correction. The crystal's k-mesh is 3×2×2 for its energies, in a primitive cell of 6.2×7.3×9.6 Å. PBE0's exact exchange is cut off at 7 Å in both phases. No larger or smaller molecule was tried in the vapour. Every method shares rev-vdW-DF2's harmonic vibrations. The crystal has no thermal expansion or disorder, which overstates the entropy of sublimation and the pressure. The gas is ideal, with one conformer and any mirror image. Above its melting point the real pressure is the liquid's, which is lower. The vibrations come from finite differences, of 0.015 Å in the gas and 0.015 Å in the crystal, in a cell of 136 atoms at one k-point, with Phonopy and no dipole–dipole correction. Imaginary modes count as real, and none as under 8 cm⁻¹. By our own approximation, each group that can turn has a weak further spring, so that its entropy tends to a free rotor's and doesn't grow without limit.", "known_errors": ["In a check against measurements, rev-vdW-DF2 met our marks for enthalpies and temperatures, but missed our mark for changes between like compounds. They're mostly halides, carbonyls, cyclopentadienyls and β-diketonates, with no amide or alkoxide. Some vibrations, single points and gases' shapes were redone after its first scores.", "On 69 measured crystals the enthalpy's mean error was 13% in rev-vdW-DF2, 13% in r²SCAN-D4, 19% in r²SCAN+rVV10 and 11% in PBE0-D4, with biases of +8%, +3%, +17% and +3%. Part of that is the measurements', as two of one compound differ by 13% on average, in the 39 that have several. In rev-vdW-DF2 the change between 92 like pairs was off by 14 kJ/mol (81% of its mean size), with the right sign in 40 of the 53 changes of 10 kJ/mol or more.", "On 29, the kelvins at which a measured pressure is reached were off by 8%, 12%, 8% and 12%, in that order of methods, and the pressures by a mean 1.0, 1.6, 1.0 and 1.7 powers of ten. For the 16 metal-organics, hypothetical packings included, log10 of the calculated pressure over the measured one averaged +1.2, +1.9, +0.1 and +2.4, and 9 M(acac)3's entropies of sublimation were 12 to 20% too high, which r²SCAN+rVV10's high enthalpies offset.", "Hypothetical packings were off by 24% in 25 enthalpies and 15% in 6 temperatures, in rev-vdW-DF2. The worst temperature, ZrBr4's, was off by -44%.", "A second DFT program, our DFT code, repeated 44 early crystals' static energies on the same structures. It differed by a mean 1.5% in r²SCAN+rVV10, but was always lower in rev-vdW-DF2: by 4 to 7% for compounds with carbon, and by up to 18% for halides.", "In small crystals, 680 eV (six tested) or finer grids (five) moved the static energies by 0.6% at most. Another 3 Å on the least vacuum and the mesh's least repeat (eleven) moved them by up to 0.3%, or 2% in SbI3. A larger cell for the vibrations moved six crystals' entropies by up to 1.6%, and their lowest optical modes by up to 7%, but in 39 whose first cell had forces of over 0.04 eV/Å it moved the entropy by up to 6%, and in 17 of those a low mode by 10 to 58%. ", "For a random 30 early molecules of over 35 atoms, a longer search of the gas's shapes, from another seed, gained at most 0.6 kJ/mol (0.3% of the static energy). "], "spin": {"net_unpaired_electrons": "0", "about": "No other spin of the crystal's own molecule was calculated."}, "sublimation": [{"change": "Ga(PMe3)ClH2, crystal → Ga(PMe3)ClH2, gas", "static_energy_kJ_per_mol": {"rev-vdW-DF2": 93.7, "r²SCAN-D4": 90.8, "r²SCAN+rVV10": 94.6, "PBE0-D4": 98.2, "range": "7.4 kJ/mol, 8% of their mean size"}, "enthalpy_at_298_K_kJ_per_mol": {"rev-vdW-DF2": 88.7, "r²SCAN-D4": 85.8, "r²SCAN+rVV10": 89.6, "PBE0-D4": 93.2, "range": "7.4 kJ/mol, 8% of their mean size"}, "entropy_at_298_K_and_1_bar_J_per_mol_K": 193, "zero_point_change_kJ_per_mol": -3.4}], "vapour_pressure_over_the_crystal": {"°C": [25, 75, 125], "log10_Pa": {"r²SCAN-D4": [0.0, 2.2, 3.8], "r²SCAN+rVV10": [-0.6, 1.6, 3.3], "PBE0-D4": [-1.3, 1.1, 2.8]}, "K_at_which_it_is_133_Pa_(1_Torr)": {"rev-vdW-DF2": 358, "r²SCAN-D4": 346, "r²SCAN+rVV10": 362, "PBE0-D4": 377, "range": "31 K, 9% of their mean size"}}, "parts_of_the_first_static_energy_kJ_per_mol": {"parting_the_rigid_molecules_in_rev-vdW-DF2": 109.1, "their_relaxing_in_the_gas_in_rev-vdW-DF2": -15.4, "the_D4_term_of_r²SCAN-D4": 38.1, "the_D4_term_of_PBE0-D4": 69.3}, "in_rev-vdW-DF2": {"mean_bonds_Å": {"measured": {"Ga–Cl": 2.237, "Ga–P": 2.38}, "relaxed_crystal": {"Ga–Cl": 2.297, "Ga–P": 2.405}, "gas": {"Ga–Cl": 2.245, "Ga–P": 2.436}}, "crystal": {"density_g_per_cm3": 1.562, "short_contacts_between_molecules_Å": {"Cl···H": 2.66, "H···H": 2.5, "Cl···C": 3.7, "Ga···Cl": 3.91}, "lowest_optical_modes_at_Γ_cm-1": "18 34 35 41 41 62 74 78 80 108 116 123", "space_group": "P2_1", "hall_symbol": "P 2yb", "cell_Å_and_degrees": [6.185, 9.561, 7.268, 90.0, 114.938, 90.0], "fractional_sites": "Ga 0.7040 0.2481 0.1356; Cl 0.3171 0.2494 0.1003; P 0.6302 0.2488 0.7831; C 0.7527 0.4007 0.7107; C 0.7536 0.0976 0.7101; C 0.3132 0.2486 0.6178; H 0.9470 0.4027 0.8013; H 0.6774 0.4970 0.7432; H 0.7130 0.3959 0.5481; H 0.9479 0.0960 0.8007; H 0.6788 0.0010 0.7421; H 0.7141 0.1029 0.5474; H 0.2302 0.1548 0.6482; H 0.2298 0.3420 0.6487; H 0.2868 0.2489 0.4582; H 0.8134 0.3920 0.2345; H 0.8104 0.1033 0.2327"}, "gas": {"Ga(PMe3)ClH2": {"search": "The learned potential OrbMol-v2 relaxed 16 shaken starts, with any groups turned, and no other isomer tried. DFT relaxed the shape that it has in the crystal's start, and the potential's lowest. They ended within 0.3 kJ/mol.", "ligand_atoms_at_bonding_distance": "Ga has 1 Cl and 2 H and 1 P", "dipole_D": 6.8, "symmetry_within_0.3_Å": {"symmetry_number": 1}, "lowest_modes_cm-1": "44 78 102 139 170 171 195 198 232 240 316 329", "structure_Å": "Ga 0.573 -0.717 -0.865; Cl 1.189 -1.419 1.176; P -0.843 1.028 0.076; C 0.114 2.158 1.136; C -1.765 2.122 -1.061; C -2.113 0.328 1.179; H 0.846 2.704 0.522; H 0.661 1.558 1.877; H -0.543 2.878 1.648; H -1.057 2.650 -1.716; H -2.434 1.518 -1.689; H -2.362 2.861 -0.505; H -2.803 -0.296 0.593; H -1.613 -0.311 1.921; H -2.680 1.121 1.689; H 1.736 0.035 -1.586; H -0.406 -1.726 -1.544"}}}, "run_times": ["r²SCAN single point on a molecule, to choose its spin, in VASP (17 atoms): 79 s on 16 vCPUs (AMD EPYC).", "rev-vdW-DF2 relaxation of a crystal and its cell in VASP (34 atoms): 116 s on 16 vCPUs (AMD EPYC).", "rev-vdW-DF2 force constants of a crystal by finite differences in VASP (136 atoms): 4,725 s on 16 vCPUs (Intel Xeon).", "phonons and free energies from the force constants, in Phonopy (34 atoms): 3 s on 4 vCPUs (Intel Xeon).", "single points on a crystal, up to r²SCAN+rVV10, in VASP (34 atoms): 134 s on 16 vCPUs (AMD EPYC).", "single points on a crystal, up to PBE0, in VASP (34 atoms): 281 s on 16 vCPUs (AMD EPYC).", "rev-vdW-DF2 single point on a molecule in its crystal's shape, in VASP (17 atoms): 89 s on 16 vCPUs (AMD EPYC).", "a search of a molecule's shapes, with the learned potential OrbMol-v2 (17 atoms): 20 s on 8 vCPUs (AMD EPYC).", "rev-vdW-DF2 relaxation of a molecule in VASP, 2 runs (17 atoms): 185 to 484 s each on 16 vCPUs (AMD EPYC).", "rev-vdW-DF2 force constants of a molecule by finite differences in VASP (17 atoms): 1,819 s on 16 vCPUs (AMD EPYC).", "single points on a molecule, up to r²SCAN+rVV10, in VASP (17 atoms): 189 s on 16 vCPUs (AMD EPYC).", "single points on a molecule, up to PBE0, in VASP (17 atoms): 97 s on 16 vCPUs (AMD EPYC)."]}